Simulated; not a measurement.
{"formula": "Sn3SeS3", "space_group": "P2_1/m", "property": "Seebeck coefficient against doping and temperature", "of": {"carriers": "holes"}, "method": {"name": "Boltzmann equation at a constant relaxation time, on HSE06's bands with spin–orbit coupling, as our own script fitted them to its levels and r²SCAN's", "program": "The DFT code and BoltzTraP2 26.3.1", "known_error": "In our tests on five undoped semimetals at 300 K, it had the wrong sign in two, and missed the measured coefficients by 8 to 79 μV/K, while it gave another, Fe₂VAl, a false gap of about 1 eV. In later tests with the DFT code on ScAs and WSi₂, whose bands overlap by over 1 eV, it had the right signs, and missed their small coefficients by up to 7 μV/K. In our tests on 16 doped crystals with gaps under 1 eV in r²SCAN, it missed 66 measured coefficients by 20 μV/K in the median, and nine in ten by under 70."}, "notes": ["BoltzTraP2 interpolated the bands from 313 k-points that symmetry leaves distinct, and misses further points near the edges by about 2 meV.", "Each mass is that of one parabolic band with as many holes and the same conductivity or Seebeck coefficient. Those are of the holes alone, and count the undoped crystal's own among them.", "While one sign of carrier conducts, the coefficient depends on how the relaxation time changes with energy, and not on its length. The second set of values has scattering in proportion to the density of states, which in doped crystals missed measurements by more, nearly always falling short, and sometimes had the wrong sign.", "The highest power factor is sought among the dopings of 10¹⁷ to 10²¹ per cm³ that give the coefficient the carriers' own sign, and leave the Fermi level within 0.5 eV of the gap.", "Doping only moves the Fermi level in the static crystal's bands, which is crude at 10²¹ per cm³. Phonon drag and polarons are left out, and whether the crystal can be so doped or so heated isn't calculated."], "caution": "Some of these results are doubtful; see the notes after them.", "values": {"net_doping_per_cm3": [1e+18, 1e+19, 1e+20, 1e+21], "seebeck_coefficient_microvolt_per_K": {"300 K": [386, 234, 60, null], "600 K": [70, 213, 111, 18], "900 K": [26, 78, 136, 31]}, "seebeck_coefficient_with_scattering_by_density_of_states_microvolt_per_K": {"300 K": [276, 218, 44, null], "600 K": [1, 152, 85, -31], "900 K": [59, 88, 102, -36]}, "seebeck_coefficient_by_axis_microvolt_per_K": {"best conducting": {"300 K": [396, 228, 51, null], "600 K": [201, 243, 96, 36], "900 K": [162, 177, 120, 50]}, "second": {"300 K": [392, 252, 75, null], "600 K": [32, 216, 134, -45], "900 K": [10, 72, 165, -30]}, "third": {"300 K": [-103, 172, 30, null], "600 K": [-400, -379, 69, 66], "900 K": [-388, -400, -198, 105]}}, "conductivity_over_relaxation_time_1e18_per_ohm_m_s": {"300 K": [0.098, 0.88, 7.1, null], "600 K": [0.59, 0.96, 6.5, 25], "900 K": [1.9, 2.1, 6.0, 24]}, "conductivity_over_relaxation_time_by_axis_1e18_per_ohm_m_s": {"best conducting": {"300 K": [0.2, 1.9, 13, null], "600 K": [0.91, 1.8, 12, 57], "900 K": [2.6, 3.1, 10, 53]}, "second": {"300 K": [0.085, 0.78, 7.8, null], "600 K": [0.66, 1.0, 7.6, 17], "900 K": [2.4, 2.6, 7.6, 18]}, "third": {"300 K": [0.0051, 0.022, 0.088, null], "600 K": [0.2, 0.093, 0.091, 1.3], "900 K": [0.76, 0.6, 0.18, 1.2]}}, "undoped_seebeck_coefficient_microvolt_per_K": {"300 K": 32, "600 K": 38, "900 K": 19}, "undoped_seebeck_coefficient_with_scattering_by_density_of_states_microvolt_per_K": {"300 K": -205, "600 K": -21, "900 K": 55}, "undoped_seebeck_coefficient_by_axis_microvolt_per_K": {"best conducting": {"300 K": 154, "600 K": 183, "900 K": 159}, "second": {"300 K": -30, "600 K": -4, "900 K": 2}, "third": {"300 K": -443, "600 K": -395, "900 K": -386}}, "undoped_conductivity_over_relaxation_time_1e18_per_ohm_m_s": {"300 K": 0.039, "600 K": 0.58, "900 K": 1.9}, "undoped_conductivity_over_relaxation_time_by_axis_1e18_per_ohm_m_s": {"best conducting": {"300 K": 0.067, "600 K": 0.86, "900 K": 2.6}, "second": {"300 K": 0.037, "600 K": 0.66, "900 K": 2.4}, "third": {"300 K": 0.012, "600 K": 0.22, "900 K": 0.79}}, "undoped_carriers_of_each_sign_per_cm3": {"300 K": 2e+17, "600 K": 4.2e+18, "900 K": 1.8e+19}, "fermi_level_below_the_valence_band_top_eV": {"300 K": [-0.07, -0.01, 0.11, null], "600 K": [-0.11, -0.06, 0.09, 0.49], "900 K": [-0.1, -0.08, 0.07, 0.48]}, "conductivity_mass_in_electron_masses": {"300 K": [0.31, 0.32, 0.4, null], "600 K": [0.37, 0.37, 0.44, 1.1], "900 K": [0.44, 0.44, 0.49, 1.2]}, "seebeck_mass_in_electron_masses": {"300 K": [0.62, 0.6, 0.44, null], "600 K": [0.51, 0.5, 0.44, 0.3], "900 K": [0.46, 0.46, 0.43, 0.34]}, "highest_power_factor_over_relaxation_time_1e10_W_per_m_K2_s": {"300 K": 5.3, "600 K": 9.1, "900 K": 11}, "doping_at_that_power_factor_per_cm3": {"300 K": 2e+19, "600 K": 5e+19, "900 K": 1e+20}, "seebeck_coefficient_at_that_power_factor_microvolt_per_K": {"300 K": 176, "600 K": 160, "900 K": 130}, "gap_of_these_bands_eV": 0.2}, "structure": {"cell": {"a": 9.142, "b": 3.786, "c": 10.773, "beta": 101.72}, "sites": [["Sn", "2e", 0.0626, 0.25, 0.139], ["Sn", "2e", 0.6537, 0.25, 0.6153], ["Sn", "2e", 0.6344, 0.25, 0.1332], ["Se", "2e", 0.7164, 0.25, 0.8657], ["S", "2e", 0.1806, 0.25, 0.7977], ["S", "2e", 0.1585, 0.25, 0.3907], ["S", "2e", 0.5499, 0.25, 0.3775]], "relaxed_in": "r²SCAN+rVV10", "starting_structure": "a calculated one from the Alexandria database"}, "ground_state": {"method": "r²SCAN+rVV10", "program": "dft", "energy_above_hull_meV_per_atom": 84, "magnetic_order": "none"}, "notes_on_the_results": {"notes": ["The bands are r²SCAN's, corrected by a fit to HSE06's own levels at 50 k-points. Near the edges the fit misses a point that is left out of it by about 8 meV, on average.", "The bands have a gap of 0.20 eV, against an overlap of 0.01 eV in r²SCAN with spin–orbit coupling. HSE06 was made self-consistent on a thin k-mesh, which can widen a narrow gap by about 0.05 eV.", "Within 0.3 eV of their top, the valence bands have maxima at Γ (one valley).", "If the real crystal has a gap, even HSE06 may leave it too narrow or closed, since the structure was relaxed without one, which can move the bonds that set it.", "The undoped crystal's own electrons and holes change the coefficient by 10 μV/K or more up to 10¹⁸ per cm³ at 300 K, up to 10¹⁹ at 600 K and up to 10²⁰ at 900 K, and the second set's often at heavier doping and lower temperature too. Those values hang on the gap, and on giving electrons and holes the same relaxation time.", "The undoped values hang on the gap, and the coefficient above all on the assumption that electrons and holes have the same relaxation time. At 300 and 600 K the two sets disagree even in its sign, so the bands alone don't settle it.", "A null Seebeck coefficient at one doping is where the Fermi level would lie over 0.5 eV beyond the gap, which wasn't calculated.", "The values without an axis are for grains of all orientations side by side. In so low a symmetry the axes are the conductivity's principal ones, which are found anew at each doping and temperature. It can conduct under 5% as well along the third as it does at best, so the coefficient there is of little use, and a few carriers of the other sign can set it.", "The remaining notes are on the crystal's structure and ground state.", "The crystal's relaxation moved far from the starting structure.", "The ground state's bands, in r²SCAN+rVV10, touch or overlap only slightly, and that functional can close a real gap."]}, "run_times": {"this_property": ["r²SCAN single point, 2 runs (14 atoms): 12 s (30 k-points) and 29 s (100 k-points) on 4 vCPUs (Intel Xeon).", "r²SCAN single point (14 atoms, 240 k-points): 17 s on 16 vCPUs (Intel Xeon).", "r²SCAN single point with band energies, 3 runs (14 atoms, 120 k-points): from 12 s (bands at 21 k-points) to 24 s (bands at 196 k-points) on 16 vCPUs (Intel Xeon), summing to 51 s.", "r²SCAN+SOC single point with band energies, 10 runs (14 atoms, 140 k-points): from 19 s (bands at 4 k-points) to 1.9 min (bands at 69 k-points) on 16 vCPUs, summing to 8.3 min.", "Gaussian-process model of a hybrid's correction to the bands, 4 runs: 1 to 2 s each on 4 vCPUs (AMD EPYC), summing to 6 s.", "HSE06+SOC single point with band energies, 3 runs (14 atoms, 12 k-points, light settings): from 1.9 min (bands at 12 k-points) to 3.0 min (bands at 18 k-points) on 32 vCPUs (Intel Xeon), summing to 7.5 min.", "BoltzTraP2, band interpolation and Boltzmann transport (14 atoms, 5 bands, 313 irreducible k-points): 12 s on 4 vCPUs (AMD EPYC).", "BoltzTraP2, band interpolation and search for valleys (14 atoms, 5 bands, 313 irreducible k-points): 9 s on 4 vCPUs (AMD EPYC).", "Together these used 6.6 vCPU-hours."]}}